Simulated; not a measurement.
{"formula": "SrCuAl2Si", "space_group": "I4mm", "property": "optical response and colour of a metal", "method": {"name": "r²SCAN", "program": "dft", "known_error": "In our tests on 21 metals, its reflectance near 633 nm missed the measured one by 4 percentage points in the median, but by 19 to 28 in copper, TiN and AuAl₂, and in an earlier test by 38 in VN."}, "notes": ["The spectrum is that of independent particles, without local fields or spin–orbit coupling. The free electrons' damping isn't calculated, but taken as 0.1 eV. The transitions between bands are smeared by 0.1 eV, and their lifetimes, which would smooth peaks and dips, are left out.", "A reflectance is a flat surface's at normal incidence, and the colour is that of its mirror reflection in daylight. They and ε are means over polarisations. The film is free-standing and has that mean ε, and the sunlight is AM1.5G. The sphere is far smaller than the wavelength, and a value for a range is a mean over photon energy.", "r²SCAN puts the filled d bands of Cu too high, so any transitions from them begin too low, in a true metal by some tenths of an eV.", "The lowest plasmon is taken as the first energy at which ε₁ rises through zero with an ε₂ under 2, or under 5 if that zero is sharp. The strongest peak of energy loss can lie far higher. Over 8 eV ε₁ often grazes zero, so the plasmon can be many eV wide, and another zero could have counted. Its energy hasn't been tested against measurement."], "structure": {"cell": {"a": 4.167, "c": 10.958}, "sites": [["Sr", "2a", 0, 0, 0], ["Cu", "2a", 0, 0, 0.3776], ["Al", "4b", 0, 0.5, 0.2514], ["Si", "2a", 0, 0, 0.6016]], "relaxed_in": "r²SCAN", "starting_structure": "a calculated one, made by putting other elements into a structure from the Materials Project or the Crystallography Open Database and relaxing it with the learned potential PET-OMat"}, "values": {"unscreened_plasma_energy_of_free_electrons_eV": 4.43, "least_unscreened_plasma_energy_over_polarisations_eV": 2.4, "polarisation_of_plasmon_and_onset": "across c", "lowest_plasmon_eV": 13.98, "interband_onset_eV": null, "reflectance_percent": {"450 nm": 57, "550 nm": 52, "633 nm": 44, "650 nm": 43}, "permittivity_at_633_nm": {"ε1": 12, "ε2": 16}, "interband_ε2": {"0.5 eV": 37, "0.75 eV": 22, "1 eV": 16, "1.25 eV": 9.9, "1.5 eV": 12, "2 eV": 16, "3 eV": 20, "5 eV": 7.0}, "colour_CIELAB": {"L*": 76, "a*": -6, "b*": -6, "C*": 9}, "sunlight_absorbed_by_an_opaque_piece_percent": 46, "daylight_through_a_10_nm_film_percent": 19, "width_of_hyperbolic_range_eV": 0.42, "absorption_of_a_small_sphere_in_water_um2_per_um3": {"400 to 700 nm": 9.8, "700 to 1350 nm": 7.3}, "mean_interband_ε2_from_800_to_2500_nm": 18}, "ground_state": {"method": "r²SCAN", "program": "dft", "energy_above_hull_meV_per_atom": 0, "magnetic_order": "none"}, "notes_on_the_results": {"notes": ["The free electrons' plasma energy is 4.43 eV (5.1 across c and 2.4 along c). The plasmon is given for light polarised across c, where the crystal conducts best. That polarisation's ε₁ first rises through zero at 1.40 eV, but with an ε₂ of 9.7 that is too damped to count as a plasmon. The lowest zero that is sharp, or has little loss, is the plasmon at 13.98 eV.", "Up to 8 eV, the mean ε₂ of the transitions between bands has local peaks of 39 at 0.6 eV and 29 at 2.4 eV. For light polarised across c, the ε₂ of the transitions between bands is already over 1 at 0.3 eV, the lowest energy that is looked at, so no onset is given. A clear window, in which it stays under 1 just above the plasmon, is looked for only where the plasmon lies under 5 eV.", "At 633 nm, by axis, ε is 9.4 + 12i across c and 17 + 23i along c. Depending on the polarisation, it reflects 40% across c and 51% along c, a contrast of 11 points.", "Between 0.5 and 5 eV, a small sphere of it in water absorbs with its most prominent peak at 1.30 eV, where its cross-section for each volume is 11 μm² per μm³ and ε is −3.4 + 9.3i for the polarisation that absorbs most. By 5 eV that cross-section has risen further, to 70. The sphere's plasmon needs ε₁ near −3.5 and a small ε₂.", "From 0.61 eV to 1.03 eV the crystal is hyperbolic: ε₁ is negative for one polarisation and positive for another, and in both larger in size than ε₂. The loss matters least at 0.97 eV, where ε is −24 + 18i across c and 24 + 18i along c. Its lower end is set by the negative ε₁, and just beyond it ε is −59 + 60i across c. Its upper end is set by the positive ε₁, and just beyond it ε is 22 + 22i along c."]}, "run_times": {"this_property": ["r²SCAN single point with independent-particle optics (5 atoms, 800 k-points, 34 empty bands): 3.7 min on 4 vCPUs (AMD EPYC)."]}}